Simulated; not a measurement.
{"formula": "Pd4Sb", "space_group": "I4/m", "property": "surface energy and work function", "of": {"face": "(1 1 0)", "termination": "half a plane of Sb, with Pd at 0.86 Å beneath it as cut"}, "method": {"name": "r²SCAN on a slab", "program": "dft", "known_error": "In our r²SCAN tests, work functions were 0.2 eV too low on average and up to 0.7 (37 faces of 16 crystals), and five elements' mean surface energies within 21% of measurement; compounds' are untested."}, "notes": ["The surface stress is rough: in our test on one face of a metal, it went from 0.8 to 1.9 N/m with the mesh and the thickness.", "The cut leaves half of one plane on each side, and a face that ends in a whole plane can have very different values.", "The cut breaks 32.8 Pd–Sb (2.72 to 2.88 Å) and 21.9 Pd–Pd (2.80 to 2.82 Å) bonds per nm², for the two new faces together.", "The slab is bare and stoichiometric. A learned potential (PET-OMat) chose its cut and starting positions, from which r²SCAN relaxed it. A reconstruction may have been missed, and no other thickness was tried.", "The values leave out spin–orbit coupling."], "values": {"surface_energy_J_per_m2": 1.3, "work_function_eV": 4.81, "tensile_surface_stress_averaged_over_directions_N_per_m": 2.4, "outer_atoms_move_out_from_slab_middle_A": {"Sb": -0.28}}, "structure": {"cell": {"a": 6.165, "c": 4.192}, "sites": [["Pd", "8h", 0.1972, 0.394, 0], ["Sb", "2a", 0, 0, 0]], "relaxed_in": "r²SCAN", "starting_structure": "a calculated one, made by putting other elements into a structure from the Materials Project or the Crystallography Open Database and relaxing it with the learned potential PET-OMat", "slab": {"atoms": 40, "thickness_A": 17.4, "surface_cell": {"a": 4.84, "b": 7.65, "gamma": 80.9}}}, "ground_state": {"method": "r²SCAN", "program": "dft", "energy_above_hull_meV_per_atom": 15, "magnetic_order": "none"}, "notes_on_the_results": {"notes": ["Another cut of this face gives 1.38 J/m², as the mean of its two sides.", "The remaining notes are on the crystal's structure and ground state.", "Another structure of this formula, one built by analogy with a form of LiPd₃Sb, in space group P-1, lies 8 meV per atom below the crystal."]}, "run_times": {"this_property": ["The learned potential PET-OMat, first guess at the structure, which DFT may not use (5 atoms): 7 s on 4 vCPUs (Intel Xeon).", "The learned potential PET-OMat, screening and relaxations of candidate slabs, 3 runs (at most 112 atoms): from 46 s (1 face) to 2.7 min (15 faces) on 16 vCPUs (AMD EPYC), summing to 4.3 min.", "r²SCAN relaxation in a fixed cell, 4 runs (cell with vacuum, 4 steps): from 44 s (20 atoms, 81 k-points) to 95 s (25 atoms, 64 k-points) on 16 vCPUs (Intel Xeon), summing to 5.3 min.", "r²SCAN single point, 5 runs: from 29 s (20 atoms, 169 k-points, cell with vacuum) to 1.9 min (25 atoms, 144 k-points, cell with vacuum) on 16 vCPUs, summing to 7.0 min.", "r²SCAN single point, 3 runs (5 atoms): from 78 s (2,535 k-points) to 84 s (2,784 k-points) on 4 vCPUs (Intel Xeon), summing to 4.0 min.", "Together these used 4.7 vCPU-hours.", "These runs were for 4 cuts of its faces together."]}}